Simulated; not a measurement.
{"formula": "SrSnO3", "space_group": "Pnma", "property": "point defect", "of": {"defect": "N on O's site", "site": ["O", "8d", 0.2178, 0.5354, 0.7174]}, "method": {"name": "r²SCAN supercell at one k-point, searched from several starting structures in PBEsol, corrected for its size, and set against HSE06's band edges", "program": "VASP 6.6.1, with our DFT code for the band edges and the permittivity, and pydefect 0.10.1 for the correction", "known_error": "Twenty-four acceptors' levels were 0.26 eV from measured ones on average, and mostly too deep; formation energies were 0.5 eV off for Schottky and Frenkel pairs, nearly all in halides, and a like calculation of neutral oxygen vacancies was 0.8 eV off."}, "notes": ["Charges from +1 to −1 were calculated, in a supercell of 80 atoms whose images lie 11.4 Å apart. There, at one mean-value k-point, away from Γ, VASP relaxed nine defect structures with PBEsol, and then, with r²SCAN, the best at each charge that the defect held. A relaxation stops, often at its first step in the second functional, once it is predicted to gain under 4 meV more in the first or 8 meV in the second, and that gain is counted. One that runs out of steps may have up to 50 meV left. The size correction (after Kumagai and Oba) uses a static permittivity of 14.5 to 17.0 by axis. Of two sites it is on the one that is lowest at a charge of −1, by 0.02 eV in PBEsol. Its other charges were started only there, and on another site its levels may differ.", "N₂ and O₂ are taken as no richer than at 1000 K and 1 bar, and all else is at 0 K.", "Each charge's spin was chosen in PBEsol, at a k-point that splits degenerate levels, so a higher one may be the true one. Only the nearest neighbours are listed, so longer bonds may be left out. HSE06 often makes so wide a gap too narrow, by a few tenths of an eV or, in the widest, by over 2 eV, so levels may lie further from one edge or both than is given, and one just inside the true gap may be missed. The edges' error also passes into the formation energies of charged states, and of those with a shallow or localised carrier.", "The remaining notes are on the crystal's structure and ground state.", "The gap in r²SCAN is typically 20 to 30% too narrow, by our tests."], "structure": {"cell": {"a": 5.73, "b": 8.087, "c": 5.721}, "sites": [["Sr", "4c", 0.0268, 0.25, 0.4944], ["Sn", "4a", 0, 0, 0], ["O", "4c", 0.4865, 0.25, 0.5673], ["O", "8d", 0.2178, 0.5354, 0.7174]], "relaxed_in": "r²SCAN", "starting_structure": "a measured one from the Crystallography Open Database"}, "values": {"host_band_gap_eV": 3.53, "stable_charges": [1, 0, -1], "transition_levels": [{"charges": "+1/0", "above_valence_band_eV": 1.37, "below_conduction_band_eV": 2.16}, {"charges": "0/-1", "above_valence_band_eV": 2.43, "below_conduction_band_eV": 1.1}], "formation_energy_with_fermi_level_at_valence_band_top_eV": {"+1": 1.59, "0": 2.96, "-1": 5.39}, "formation_energy_with_fermi_level_in_mid_gap_eV": 2.96, "growth_for_these_energies": {"favours_the_defect": "most", "chemical_potentials_from_elements_at_0_K_eV": {"N": -1.03, "O": -3.17}, "in_equilibrium_with": ["N₂ gas at 1000 K and 1 bar", "elemental Sn", "solid Sr₃Sn₂O₇ from the Materials Project"]}, "unpaired_electrons": {"+1": 2, "0": 1, "-1": 0}, "capture_of_a_carrier": {"charge_before": -1, "captures": "hole", "zero_phonon_line_eV": 2.43, "relaxation_energy_eV": 0.96, "mean_phonon_energy_meV": 50, "huang_rhys_factor": 19.4, "classical_barrier_to_nonradiative_capture_eV": 0.56, "emission_peak_if_radiative_eV": 1.47, "emission_width_at_300_K_eV": 0.59}}, "ground_state": {"method": "r²SCAN", "program": "our DFT code", "energy_above_hull_meV_per_atom": 0, "magnetic_order": "none"}, "notes_on_the_results": {"notes": ["Aligned by the mean electrostatic potential, HSE06's valence-band top lies 0.82 eV below r²SCAN's, and its conduction-band bottom 0.07 eV above r²SCAN's, whose gap is 2.65 eV with the supercell's settings. These values leave out spin–orbit coupling, which hardly changes the ground state's gap. Unless it is said below, a deep level stays put while those edges move, so its depth changes by that edge's shift.", "At a charge of −1, it has 2 Sn at 2.01 Å and 3 Sr at 2.50 to 2.79 Å, where O had 2 Sn at 2.06 Å and 3 Sr at 2.54 to 2.86 Å. At a charge of 0, with one unpaired electron and 76% of the atoms' spin on one N, it has 2 Sn at 2.09 Å and 3 Sr at 2.63 to 2.85 Å, where O had 2 Sn at 2.06 Å and 3 Sr at 2.54 to 2.86 Å. At a charge of +1, with two unpaired electrons and 73% of the atoms' spin on one N, it has 2 Sn at 2.17 Å and 3 Sr at 2.80 to 2.93 Å, where O had 2 Sn at 2.06 Å and 3 Sr at 2.54 to 2.86 Å.", "At a charge of −1 the defect can capture a hole from the valence-band top, which frees 2.43 eV. The atoms then move, by 2.2 amu^½ Å in mass-weighted distance, and give 0.96 eV to phonons, so the emission peaks at 1.47 eV. Of that relaxation, 0.37 eV is the correction for the cell's size, mostly for the ions' polarisation beyond it. The motion and its forces are only those within the cell. By the forces that set off that motion, the phonons' mean energy is 50 meV, and so the Huang–Rhys factor is 19. That makes the band 0.51 eV wide at half its height in the cold, and 0.59 eV at 300 K. The two states' parabolas cross 0.56 eV up, which is the classical barrier to capture without light. Any error in HSE06's gap passes into these energies. Stiff modes rule the phonons' mean energy, so the Huang–Rhys factor is a lower bound. The hole is taken from its band's edge, though by this method it first traps itself in this crystal, by 0.37 eV, which would lower the zero-phonon line by as much. In our tests in GaN, this method's emission peaks were 0.15 to 0.9 eV too low."]}, "run_times": {"this_property": ["Our DFT code, r²SCAN single point (20 atoms, 36 k-points): 25 s on 4 vCPUs (Intel Xeon Platinum 8259CL).", "Our DFT code, HSE06 single point (20 atoms, 32 k-points): 49 s on 16 vCPUs (AMD EPYC).", "Our DFT code, r²SCAN single point with band energies (20 atoms, 64 k-points, bands at 4 k-points): 11 s on 16 vCPUs (AMD EPYC).", "Our DFT code, r²SCAN DFPT Γ-point phonons, permittivity and Born charges with their ground state (20 atoms, 72 k-points, further k-points of its own for the field's response): 73 s on 16 vCPUs (Intel Xeon).", "pydefect, finite-size charge corrections, 9 runs: 2 s each on 4 vCPUs, summing to 18 s.", "Its runs, timed or not, include those on the perfect crystal, and any on an element, but not those behind its hull of competing phases."]}}